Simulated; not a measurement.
{"material": "amorphous SiO₂/largely crystalline HfO₂ with an oxide layer of 50% Po and 50% Y, at 3.6×10¹⁴ cations/cm²", "family": "thinner and thicker dipole layers between amorphous silica and largely crystalline hafnia", "design": {"dopant": "Y", "codopant": "Po", "share": 50, "cations": 4}, "added_cations_1e14_per_cm2": {"Po": 1.81, "Y": 1.81}, "method": "Learned potentials made this structure. NEP89 quenched the two films, and PET-MAD relaxed them, and then, with every mass set to 25 u, melted the middle of the stack at 5000 K, held it at 3200 K for 4.5 ps, cooled it to 1400 K in 9 ps and then to 100 K, and relaxed it. r²SCAN at 500 eV (PAW, Γ point, dipole correction) then relaxed it for up to 12 steps, towards 0.12 eV/Å. Atoms tagged 0 stayed where the potentials put them, and those tagged 2 moved as one body. The undoped stacks' and crystalline oxides' values were calculated beforehand in the DFT code, with the same PAW files. A threshold shift is the vacuum step of a blank, which is the same stack with a layer of HfO₂, less this stack's. The blank's layer has as many cations as this one. What HSE06 adds to the blank is taken from a blank with eight. No cell was tested for whether bonds still join the silica to the hafnia.", "check_against_measurements": "At this dose the method failed its check. With La, Al and Y, mean shifts from the blank were 0.165 V off, where predicting no shift gives 0.166, though the three came out in the measured order. From the stack with no layer, which wasn't the check's zero, they were 0.05 V off. The measured values were interpolated or scaled from other doses, and the other elements and quantities are unchecked at this one. No measured shift was compared for Po. Measured with Y alone, in other stacks: −0.14 V for 0.1 nm of its oxide, and −0.22 V for 0.7 nm (Zheng et al., IEEE Transactions on Electron Devices, 2022).", "limits": "There is no silicon channel, gate metal or fixed charge, and the layer was put at the interface by hand. The potentials have no explicit long-range electrostatics. PET-MAD's energies favour large dipoles more than r²SCAN's do, so it probably exaggerates differences between layers. The slab's free faces can set its gap. The melt's height is fixed by an assumed volume for each oxide, which the added thickness mostly repeats.", "note": "This is one small glass. Its step scatters from glass to glass by 0.6 to 1.2 V, depending on the layer, so only the mean of many is a prediction. A state's shares are as the DFT code divides it among the atoms, and another division would give other shares.", "zero_of_the_shifts": "The blank only adds HfO₂ to HfO₂, which should shift nothing, yet its vacuum step lies 0.21 ± 0.05 V from that of the stack with no layer, for an unknown cause. So the zero of these shifts is unsure by about that much, and those from the blank were mostly more negative than the measured ones.", "threshold_shift_of_all_cells_V": {"mean": -0.517, "standard_error": 0.073, "cells": 127, "mean_from_the_stack_with_no_layer": -0.297}, "r2SCAN": {"vacuum_step_hafnia_less_silica_eV": -1.748, "slab_gap_eV": 4.087, "highest_filled_state_shares": {"O": 0.95, "Si": 0.02, "Hf": 0.03, "Y": 0.0, "Po": 0.0}, "lowest_empty_state_shares": {"O": 0.39, "Si": 0.0, "Hf": 0.58, "Y": 0.0, "Po": 0.03}, "threshold_shift_V": -0.104, "largest_force_left_eV_per_angstrom": 0.101, "dopants": {"Po": {"effective_coordination_number": 3.95, "oxygen_bond_angstrom": 2.105, "share_of_its_oxygens_on_Si": 0.5, "share_of_its_oxygens_on_Hf": 0.5}, "Y": {"effective_coordination_number": 6.0, "oxygen_bond_angstrom": 2.294, "share_of_its_oxygens_on_Si": 0.27, "share_of_its_oxygens_on_Hf": 0.73}}, "Si_O_Si_bridges": 44, "oxygens_on_one_Si": 8, "O_O_bonds": 0}, "structure_from_the_learned_potentials": {"cell_angstrom": [10.5, 10.5, 28.0], "elements": "O O O O Si O Si O O O O O Si O O Si Si Si O Si Si O O O Si O Si O O Si O O O Si O O O O O Si Si O O Si O O O O O Si Si O O O O O O Si Si O Si O O O Si Si O O Si O O Si O O Hf Hf O O O O O O O O O Hf Hf O Hf O Hf Hf Hf Hf O O Hf O Hf O O O O O O O O Hf Hf O Hf Hf Hf O O O Hf O O O O O O Hf O Hf O O O O O O Hf Hf O O O Hf O O O O Hf Hf O Y Y O O O Po O Po O O", "tags": "10110000110111101011100100001110110111110001000101110100000011100101001011211212112221121211122221221211121222221122222121121111121221211112221211111111111", "positions_angstrom": [[3.9, 8.792, 9.396], [8.443, 6.073, 7.849], [6.096, 4.316, 11.683], [8.459, 0.529, 11.632], [9.724, 2.888, 8.33], [2.887, 0.908, 8.035], [4.263, 3.494, 7.003], [10.034, 6.24, 5.839], [1.216, 9.384, 9.84], [2.535, 1.078, 12.792], [4.219, 4.968, 6.336], [9.015, 5.963, 10.742], [3.208, 1.904, 9.355], [6.126, 6.713, 12.726], [10.055, 5.359, 13.586], [7.697, 0.242, 5.86], [1.754, 2.236, 11.996], [8.454, 5.959, 6.216], [6.49, 1.935, 10.579], [2.403, 6.115, 11.916], [5.32, 5.737, 11.719], [3.634, 6.554, 8.198], [2.22, 6.694, 6.033], [0.215, 1.563, 11.846], [1.938, 1.7, 6.948], [7.77, 4.581, 5.626], [6.352, 8.117, 6.12], [4.83, 7.526, 5.975], [7.445, 4.266, 9.472], [6.823, 0.422, 11.154], [8.533, 3.16, 11.59], [3.028, 2.708, 6.247], [8.934, 8.823, 9.1], [8.719, 5.29, 9.275], [8.655, 2.882, 7.143], [9.355, 1.812, 9.492], [3.885, 9.771, 14.213], [3.805, 5.292, 12.135], [2.201, 2.608, 10.461], [9.318, 1.827, 11.093], [7.491, 9.409, 8.503], [9.236, 10.458, 5.416], [0.541, 7.594, 7.934], [2.831, 9.648, 10.268], [6.641, 9.567, 5.388], [3.904, 3.24, 8.595], [10.012, 4.357, 8.965], [6.752, 9.922, 9.874], [6.643, 8.289, 7.702], [3.936, 7.193, 9.613], [7.09, 3.429, 10.827], [2.884, 9.23, 11.819], [7.672, 0.173, 7.494], [10.168, 7.585, 12.451], [0.144, 10.117, 7.701], [0.609, 8.67, 5.533], [5.844, 3.1, 6.832], [0.024, 8.908, 8.782], [0.727, 7.261, 6.334], [7.322, 1.73, 5.308], [10.079, 5.987, 12.033], [1.638, 3.472, 12.976], [2.677, 6.938, 10.558], [1.306, 0.767, 5.776], [0.179, 10.134, 6.071], [2.664, 10.006, 13.212], [0.671, 2.4, 7.749], [6.532, 8.697, 15.169], [3.73, 6.478, 6.6], [7.495, 7.1, 5.574], [3.611, 0.619, 10.28], [7.357, 3.101, 6.214], [10.066, 3.897, 16.814], [2.102, 2.373, 15.551], [7.148, 7.176, 22.264], [0.692, 3.578, 18.535], [7.583, 0.439, 17.684], [8.295, 1.926, 22.692], [4.305, 3.894, 17.043], [8.622, 3.677, 20.879], [7.326, 3.52, 17.28], [10.3, 8.97, 19.06], [3.045, 5.422, 22.689], [0.648, 3.673, 20.686], [0.609, 8.925, 22.645], [0.465, 0.378, 18.515], [5.689, 0.13, 14.516], [8.297, 8.924, 22.692], [5.762, 3.876, 18.497], [5.896, 3.678, 20.679], [0.829, 3.677, 14.764], [3.83, 2.062, 16.346], [0.431, 7.109, 18.508], [7.148, 3.676, 22.265], [3.051, 8.929, 22.688], [5.855, 8.927, 22.633], [4.487, 8.928, 21.159], [2.266, 6.955, 13.286], [9.739, 8.926, 21.17], [3.05, 1.926, 22.688], [1.822, 5.186, 18.614], [3.367, 3.676, 20.871], [9.89, 2.203, 14.648], [7.058, 5.647, 18.579], [1.972, 7.478, 17.398], [3.371, 7.177, 20.879], [9.447, 7.206, 17.101], [4.487, 1.928, 21.158], [7.151, 0.175, 22.265], [0.606, 1.928, 22.647], [9.738, 1.927, 21.171], [1.9, 3.675, 22.269], [5.817, 0.049, 18.428], [10.008, 0.058, 16.817], [8.62, 7.179, 20.874], [5.85, 5.427, 22.636], [1.9, 7.176, 22.27], [5.897, 7.175, 20.677], [0.65, 7.179, 20.685], [7.42, 5.967, 15.616], [3.37, 0.179, 20.872], [7.769, 0.394, 15.084], [9.33, 8.801, 14.764], [1.905, 0.176, 22.27], [1.193, 9.579, 13.851], [5.736, 7.236, 18.573], [4.819, 0.264, 16.727], [9.817, 1.935, 18.991], [5.058, 1.952, 18.905], [0.603, 5.43, 22.637], [4.544, 5.482, 19.062], [8.293, 5.429, 22.688], [4.484, 5.426, 21.161], [3.043, 5.766, 17.149], [5.854, 1.929, 22.632], [4.698, 8.934, 19.092], [9.806, 5.331, 19.004], [8.488, 5.352, 17.234], [4.766, 6.859, 16.844], [8.623, 0.176, 20.879], [0.649, 0.175, 20.69], [5.898, 0.175, 20.679], [8.324, 9.254, 16.487], [9.734, 5.429, 21.164], [5.033, 1.965, 14.813], [9.667, 0.237, 13.778], [8.666, 1.974, 16.513], [1.92, 5.176, 15.661], [6.088, 0.068, 12.517], [5.258, 6.518, 10.28], [0.505, 7.5, 14.351], [1.818, 1.863, 18.222], [5.79, 6.849, 14.834], [7.042, 8.544, 17.912], [0.992, 5.438, 11.456]]}, "structure_after_r2SCAN": {"cell_angstrom": [10.5, 10.5, 28.0], "elements": "O O O O Si O Si O O O O O Si O O Si Si Si O Si Si O O O Si O Si O O Si O O O Si O O O O O Si Si O O Si O O O O O Si Si O O O O O O Si Si O Si O O O Si Si O O Si O O Si O O Hf Hf O O O O O O O O O Hf Hf O Hf O Hf Hf Hf Hf O O Hf O Hf O O O O O O O O Hf Hf O Hf Hf Hf O O O Hf O O O O O O Hf O Hf O O O O O O Hf Hf O O O Hf O O O O Hf Hf O Y Y O O O Po O Po O O", "tags": "10110000110111101011100100001110110111110001000101110100000011100101001011211212112221121211122221221211121222221122222121121111121221211112221211111111111", "positions_angstrom": [[3.864, 8.814, 9.401], [8.443, 6.073, 7.849], [5.925, 4.304, 11.597], [8.257, 0.59, 11.628], [9.724, 2.888, 8.33], [2.887, 0.908, 8.035], [4.263, 3.494, 7.003], [10.034, 6.24, 5.839], [1.191, 9.422, 9.825], [2.371, 1.125, 12.76], [4.219, 4.968, 6.336], [8.863, 6.018, 10.658], [3.174, 1.918, 9.349], [5.936, 6.655, 12.794], [9.709, 5.408, 13.427], [7.697, 0.242, 5.86], [1.577, 2.264, 11.94], [8.454, 5.959, 6.216], [6.369, 1.972, 10.429], [2.244, 6.225, 11.919], [5.166, 5.728, 11.731], [3.634, 6.554, 8.198], [2.22, 6.694, 6.033], [0.052, 1.563, 11.829], [1.938, 1.7, 6.948], [7.77, 4.581, 5.626], [6.352, 8.117, 6.12], [4.83, 7.526, 5.975], [7.374, 4.275, 9.391], [6.657, 0.476, 11.06], [8.386, 3.19, 11.517], [3.028, 2.708, 6.247], [8.931, 8.836, 9.104], [8.676, 5.266, 9.234], [8.655, 2.882, 7.143], [9.303, 1.811, 9.471], [3.653, 9.742, 14.143], [3.63, 5.37, 12.179], [2.099, 2.592, 10.417], [9.164, 1.84, 11.062], [7.491, 9.409, 8.503], [9.236, 10.458, 5.416], [0.541, 7.594, 7.934], [2.791, 9.687, 10.243], [6.641, 9.567, 5.388], [3.904, 3.24, 8.595], [10.012, 4.357, 8.965], [6.69, 9.918, 9.836], [6.643, 8.289, 7.702], [3.869, 7.213, 9.612], [6.957, 3.46, 10.734], [2.755, 9.263, 11.791], [7.672, 0.173, 7.494], [9.915, 7.699, 12.361], [0.144, 10.117, 7.701], [0.609, 8.67, 5.533], [5.844, 3.1, 6.832], [0.024, 8.908, 8.782], [0.727, 7.261, 6.334], [7.322, 1.73, 5.308], [9.879, 6.101, 11.947], [1.368, 3.541, 12.85], [2.588, 6.985, 10.537], [1.306, 0.767, 5.776], [0.179, 10.134, 6.071], [2.434, 10.041, 13.152], [0.671, 2.4, 7.749], [6.132, 8.98, 15.031], [3.73, 6.478, 6.6], [7.495, 7.1, 5.574], [3.591, 0.648, 10.285], [7.357, 3.101, 6.214], [9.305, 4.22, 16.577], [1.599, 2.501, 15.367], [6.264, 7.515, 21.972], [-0.098, 3.942, 18.287], [6.99, 0.684, 17.456], [7.412, 2.266, 22.4], [3.653, 4.263, 16.725], [7.738, 4.017, 20.587], [6.598, 3.776, 17.091], [9.442, 9.307, 18.708], [2.161, 5.762, 22.397], [-0.236, 4.013, 20.394], [-0.275, 9.265, 22.352], [-0.263, 0.752, 18.262], [5.332, 0.41, 14.311], [7.413, 9.264, 22.4], [5.009, 4.205, 18.232], [5.012, 4.018, 20.387], [0.323, 3.847, 14.512], [3.377, 2.359, 16.067], [-0.357, 7.425, 18.229], [6.264, 4.015, 21.973], [2.167, 9.269, 22.396], [4.971, 9.267, 22.341], [3.603, 9.268, 20.867], [2.028, 7.066, 13.288], [8.855, 9.266, 20.878], [2.166, 2.266, 22.396], [1.014, 5.578, 18.405], [2.483, 4.015, 20.579], [9.363, 2.48, 14.481], [6.25, 5.952, 18.355], [1.145, 7.765, 17.026], [2.488, 7.516, 20.587], [8.652, 7.47, 16.86], [3.603, 2.267, 20.866], [6.267, 0.514, 21.973], [-0.278, 2.267, 22.355], [8.855, 2.266, 20.879], [1.017, 4.014, 21.977], [5.179, 0.317, 18.169], [9.45, 0.43, 16.485], [7.736, 7.519, 20.582], [4.967, 5.766, 22.344], [1.017, 7.515, 21.978], [5.014, 7.514, 20.385], [-0.234, 7.518, 20.393], [6.504, 6.235, 15.519], [2.487, 0.518, 20.58], [7.324, 0.64, 14.855], [8.998, 8.982, 14.701], [1.021, 0.515, 21.978], [0.948, 9.67, 13.79], [4.959, 7.576, 18.287], [4.295, 0.534, 16.434], [9.015, 2.271, 18.686], [4.304, 2.256, 18.513], [-0.281, 5.77, 22.345], [3.71, 5.823, 18.766], [7.409, 5.768, 22.396], [3.6, 5.765, 20.869], [2.333, 6.068, 16.971], [4.971, 2.268, 22.34], [3.906, 9.272, 18.792], [8.986, 5.671, 18.747], [7.686, 5.61, 17.003], [3.973, 7.244, 16.557], [7.74, 0.515, 20.587], [-0.235, 0.514, 20.398], [5.014, 0.515, 20.387], [7.779, 9.472, 16.346], [8.851, 5.769, 20.872], [4.612, 2.243, 14.556], [9.413, 0.434, 13.851], [7.992, 2.279, 16.272], [1.25, 5.348, 15.526], [5.779, 0.185, 12.352], [5.159, 6.533, 10.31], [0.17, 7.692, 14.258], [1.03, 2.265, 18.091], [5.09, 7.303, 14.595], [6.326, 8.859, 17.738], [0.826, 5.595, 11.424]]}, "run_times": ["melt and quench of 2 cells with the learned potential PET-MAD, 64 runs (155 atoms): 2,011 to 4,575 s each on 4 vCPUs (AMD EPYC, Intel Xeon).", "r²SCAN relaxation, 128 runs (155 atoms): 317 to 1,698 s each on 16 vCPUs (AMD EPYC, Intel Xeon).", "HSE06 single point, 4 runs (155 atoms): 602 to 861 s each on 16 vCPUs (AMD EPYC)."]}